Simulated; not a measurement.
{"material": "amorphous Ge₄₁S₂₂Te₂₀Se₁₇", "family": "selector and phase-change alloys", "design": {"base": "Ge", "second": "S", "second_percent": 22, "third": "Te", "third_percent": 20, "fourth": "Se", "fourth_percent": 17}, "nominal_atomic_percent": {"Ge": 41.0, "S": 22.0, "Se": 17.0, "Te": 20.0}, "method": "One cell of this glass, which learned potentials quenched from the melt and DFT then relaxed. One cell's values scatter about the glass's. The melts were cooled under a load, which was chosen to bring six trial glasses near their measured densities. So fast a quench leaves more disorder than a real glass has, and the composition may really crystallise or unmix. VASP then calculated the cells in r²SCAN+rVV10 at one k-point, without spin. A cell counts as relaxed if no force is over 0.15 eV/Å. A learned potential proposes how the ions follow a strain or a field, and directions in which it slides are pinned. That can leave one cell's modulus a fifth too high. The moduli are Voigt's averages, an upper bound. Neighbours are counted within 0.4 Å of the sum of their covalent radii but not across four-membered rings, and their means are over the atoms. The mean bond length averages each kind of bond's median. The formation energy is from the elements' crystals and molecules, whose runs had their own cutoff and k-meshes, with no correction. The electrons' responses are plain r²SCAN's. The spectrum is of independent electrons on a finer mesh, with the empty bands raised by HSE06's shift. Tauc's line is fitted where α is 100,000 to 400,000 per cm. The index is at 1550 nm, from that spectrum alone. The index leaves out the defects' absorption, below the Tauc gap or under 0.25 eV in r²SCAN. A nearly gapless cell's index can be a fifth from the others'.", "check_against_measurements": {"summary": "Against measurements on chalcogenide films and glasses, this method's mean error, and its root-mean-square error in a change, were: density 3% low and 4% (32 cases, and 1 with no value); Young's modulus 14% low and 20% (32 cases); index 7% high and 11% (18 cases); dielectric constant κ 4% high and 24% (8 cases, and 2 with no value); Tauc gap 22% low and 29% (27 cases). Over amorphous materials of all sorts, they were 1% high and 2% for 50 bond lengths, and 1% high and 13% for 53 coordination numbers. Between like materials the Tauc gap did no better than predicting no change. There were too few cases to judge dielectric constant κ. No formation energy or thermal conductivity was compared.", "properties": {"density": {"bar": "met", "least_change_taken_as_resolved": "10%"}, "Young's modulus": {"bar": "missed, with an error in a change of 20%, against a bar of 13% and 44% for predicting no change", "least_change_taken_as_resolved": "22%"}, "refractive index": {"bar": "missed, with an error in a change of 11%, against a bar of 3.5% and 22% for predicting no change", "least_change_taken_as_resolved": "13%"}, "mean bond length": {"bar": "missed, with an error in a change of 2.7% among films, against a bar of 2% and 22% for predicting no change", "least_change_taken_as_resolved": "4%"}, "mean coordination number": {"bar": "missed, with an error in a change of 13% (15% among films), against a bar of 10% and 69% for predicting no change", "least_change_taken_as_resolved": "17%"}}, "failed": {"Tauc gap, between like materials": "an error in a change of 29%, against a bar of 9% and 24% for predicting no change"}}, "atoms_in_the_cell": {"Ge": 41, "S": 22, "Se": 17, "Te": 20}, "density_g_per_cm3": 4.316, "youngs_modulus_gpa": 22.129, "mean_coordination": 2.76, "mean_bond_length_angstrom": 2.436, "formation_energy_ev_per_atom": -0.117, "static_dielectric_constant": 14.791, "refractive_index": 3.129, "tauc_gap_ev": 0.947, "bulk_modulus_gpa": 16.231, "shear_modulus_gpa": 8.693, "electronic_dielectric_constant": 8.774, "hse06_gap_between_levels_at_gamma_ev": 0.923, "failures": [], "structure_from_the_learned_potential": {"cubic_cell_side_angstrom": 14.221, "positions_angstrom": {"Ge": [[8.222, 12.708, 4.558], [10.278, 2.436, 12.991], [5.71, 4.073, 8.081], [13.709, 4.997, 10.21], [4.928, 13.742, 5.452], [2.801, 6.655, 8.766], [2.257, 9.703, 9.955], [8.619, 12.046, 6.978], [9.046, 3.766, 5.898], [7.467, 0.036, 13.109], [5.831, 1.51, 11.924], [6.88, 5.338, 3.642], [2.663, 13.974, 4.585], [12.832, 11.201, 12.287], [11.078, 6.016, 12.059], [11.666, 2.45, 7.4], [6.987, 7.179, 0.513], [4.04, 7.767, 2.323], [11.912, 13.931, 10.71], [6.691, 12.196, 9.766], [2.386, 10.485, 3.562], [1.343, 1.897, 9.758], [2.665, 12.908, 7.959], [7.134, 7.587, 6.326], [1.301, 6.648, 10.773], [11.231, 10.536, 4.783], [11.404, 13.988, 4.74], [5.032, 4.899, 11.553], [10.497, 12.556, 1.763], [3.627, 9.27, 12.07], [4.067, 0.068, 10.98], [9.759, 9.396, 13.773], [1.778, 5.214, 7.009], [7.673, 10.714, 13.222], [11.22, 7.185, 5.831], [6.144, 9.279, 11.846], [13.577, 3.77, 13.445], [2.62, 2.578, 12.839], [12.925, 12.048, 8.097], [4.063, 2.912, 5.245], [14.178, 8.192, 5.18]], "S": [[2.324, 12.621, 2.836], [9.515, 4.566, 12.8], [5.591, 8.865, 0.873], [13.572, 3.016, 11.329], [1.458, 11.815, 9.53], [9.391, 1.837, 6.927], [5.661, 1.552, 6.066], [8.76, 1.434, 0.099], [11.48, 11.791, 10.007], [1.384, 3.644, 0.161], [3.531, 0.61, 8.859], [2.764, 3.187, 7.059], [12.365, 12.529, 3.319], [10.865, 12.719, 6.603], [1.262, 13.683, 6.373], [2.923, 8.756, 8.018], [4.933, 6.055, 9.309], [4.786, 12.189, 11.061], [8.017, 7.126, 4.206], [2.79, 3.582, 10.855], [12.695, 13.513, 12.725], [11.583, 5.559, 9.917]], "Se": [[10.256, 1.459, 10.795], [4.777, 2.524, 13.824], [11.673, 10.566, 0.371], [6.803, 3.148, 10.518], [6.082, 13.005, 3.57], [7.99, 3.301, 3.825], [4.388, 9.446, 4.129], [9.178, 10.875, 3.254], [0.181, 8.743, 10.645], [12.098, 2.316, 0.318], [0.811, 10.395, 5.322], [13.264, 0.233, 8.835], [12.792, 1.531, 5.287], [6.144, 5.156, 1.389], [14.184, 4.048, 8.092], [9.402, 0.381, 3.665], [13.032, 6.071, 13.448]], "Te": [[9.455, 7.483, 1.23], [6.899, 9.633, 9.391], [7.109, 6.872, 12.133], [4.858, 5.396, 5.266], [12.175, 8.077, 3.465], [2.469, 10.972, 13.724], [9.496, 8.902, 6.802], [6.515, 12.455, 0.525], [1.621, 9.118, 1.411], [2.519, 2.036, 3.374], [4.71, 11.689, 7.038], [1.153, 5.972, 4.573], [13.113, 7.953, 7.487], [7.671, 14.186, 8.342], [2.879, 6.853, 12.856], [11.445, 4.59, 5.324], [8.736, 12.484, 11.617], [8.141, 5.394, 7.756], [1.76, 0.183, 12.225], [10.584, 8.502, 11.472]]}}, "structure_relaxed_by_dft": {"cubic_cell_side_angstrom": 14.285, "positions_angstrom": {"Ge": [[8.162, 12.713, 4.495], [10.272, 2.41, 12.993], [5.698, 4.076, 8.362], [13.639, 5.06, 9.934], [4.882, 13.817, 5.48], [2.581, 6.516, 9.011], [2.256, 9.559, 10.12], [8.616, 12.055, 6.883], [9.004, 3.9, 5.986], [7.528, 14.27, 13.11], [5.84, 1.49, 11.998], [6.853, 5.51, 3.633], [2.583, 14.128, 4.72], [13.22, 11.379, 12.567], [11.004, 5.88, 11.88], [11.67, 2.523, 7.43], [7.238, 7.175, 0.434], [3.789, 7.854, 2.369], [12.046, 13.966, 10.948], [6.881, 12.206, 9.976], [2.279, 10.698, 3.48], [1.247, 2.012, 9.757], [2.68, 12.967, 8.083], [7.203, 7.795, 6.285], [1.255, 6.444, 11.236], [11.279, 10.637, 4.798], [11.32, 14.052, 4.729], [4.95, 5.097, 11.735], [10.472, 12.622, 1.709], [3.716, 9.289, 12.193], [4.111, 0.016, 11.044], [9.854, 9.342, 13.847], [1.797, 5.243, 6.918], [7.531, 10.435, 13.633], [11.319, 7.22, 5.941], [6.192, 9.301, 11.849], [13.619, 3.727, 13.276], [2.619, 2.559, 12.875], [13.386, 11.916, 8.548], [4.12, 3.001, 5.517], [0.044, 8.29, 4.849]], "S": [[2.243, 12.879, 2.879], [9.418, 4.485, 12.716], [6.278, 9.1, 0.925], [13.566, 2.968, 11.184], [1.51, 11.845, 9.682], [9.318, 2.007, 7.046], [5.751, 1.533, 6.058], [8.818, 1.358, 0.065], [11.842, 11.715, 10.457], [1.31, 3.639, 0.062], [3.656, 0.549, 8.922], [3.18, 3.392, 7.508], [12.34, 12.717, 3.222], [10.838, 12.705, 6.541], [1.241, 13.805, 6.541], [2.807, 8.646, 8.153], [4.862, 6.062, 9.49], [4.865, 12.193, 11.035], [8.03, 7.299, 4.145], [2.812, 3.565, 10.908], [12.856, 13.701, 12.974], [11.339, 5.321, 9.744]], "Se": [[10.308, 1.355, 10.85], [4.745, 2.417, 13.934], [11.707, 10.615, 0.376], [6.855, 3.088, 10.635], [5.999, 13.045, 3.559], [7.992, 3.479, 3.874], [4.313, 9.668, 3.986], [9.214, 10.884, 3.234], [0.231, 8.7, 10.941], [12.093, 2.42, 0.238], [0.661, 10.55, 5.199], [13.243, 0.115, 8.954], [12.758, 1.476, 5.341], [6.15, 5.296, 1.353], [0.034, 3.778, 7.956], [9.293, 0.39, 3.695], [12.961, 6.003, 13.265]], "Te": [[9.725, 7.252, 1.09], [6.917, 9.689, 9.391], [7.138, 6.863, 12.091], [4.785, 5.533, 5.204], [12.082, 8.071, 3.509], [2.731, 11.157, 13.743], [9.649, 9.127, 6.798], [6.5, 12.554, 0.485], [1.594, 9.278, 1.306], [2.337, 2.242, 3.795], [4.581, 11.683, 6.959], [1.463, 6.71, 3.413], [13.554, 7.743, 7.268], [7.637, 14.077, 8.382], [3.301, 6.993, 13.254], [11.472, 4.619, 5.43], [8.815, 12.413, 11.778], [8.172, 5.639, 7.743], [1.814, 0.162, 12.292], [10.566, 8.423, 11.478]]}}, "run_times": ["melt and quench on a learned NEP in LAMMPS, and an anneal on PET-MAD-S 1.6, 6 runs (100 atoms): 1,096 to 1,120 s each on 4 vCPUs (AMD EPYC).", "r²SCAN+rVV10 relaxation in VASP, 6 runs (100 atoms): 452 to 2,426 s each on 16 vCPUs (AMD EPYC, Intel Xeon).", "r²SCAN response to a field in VASP, 4 runs (100 atoms): 2,675 to 3,487 s each on 16 vCPUs (AMD EPYC).", "r²SCAN+rVV10 force constants in VASP, 4 runs (100 atoms): 378 to 1,926 s each on 16 vCPUs (AMD EPYC, Intel Xeon).", "r²SCAN+rVV10 elastic constants in VASP, 6 runs (100 atoms): 861 to 1,587 s each on 16 vCPUs (AMD EPYC).", "HSE06 levels in VASP, 4 runs (100 atoms): 173 to 272 s each on 16 vCPUs (AMD EPYC, Intel Xeon).", "r²SCAN optical spectrum in VASP, 4 runs (100 atoms): 350 to 796 s each on 16 vCPUs (AMD EPYC, Intel Xeon)."]}